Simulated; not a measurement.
{"formula": "Mg3In2Se6", "space_group": "R3", "property": "band gap under pressure", "method": {"name": "r²SCAN+rVV10, from cells of slightly less and more volume with the shape and atoms relaxed, at 0 K", "program": "dft", "known_error": "In our tests of r²SCAN on nine mostly stiff crystals without moments, the gap's dE/d ln V was on average 1.0 eV from the measured one and its dE/dP 7 meV per GPa, though a soft crystal's error per GPa can be many times that."}, "notes": ["The remaining notes are on the crystal's structure and ground state.", "The gap in r²SCAN+rVV10 is typically 20 to 30% too narrow, by our tests."], "caution": "Some of these results are doubtful; see the notes after them.", "structure": {"cell": {"a": 7.226, "c": 20.198}, "sites": [["Mg", "9b", 0.0021, 0.3171, 0], ["In", "3a", 0, 0, 0.1636], ["In", "3a", 0, 0, 0.4993], ["Se", "3a", 0, 0, 0.2941], ["Se", "3a", 0, 0, 0.6287], ["Se", "3a", 0, 0, 0.9525], ["Se", "9b", 0.0223, 0.3542, 0.4614]], "relaxed_in": "r²SCAN+rVV10", "starting_structure": "a calculated one, made by putting other elements into a structure from the Materials Project or the Crystallography Open Database and relaxing it with the learned potential PET-OMat"}, "values": {"gap_slope_with_pressure_meV_per_GPa": 17.7, "gap_slope_with_log_volume_eV": -0.61, "least_direct_gap_slope_with_log_volume_eV": -0.61, "hydrostatic_bulk_modulus_GPa": 34.6}, "ground_state": {"method": "r²SCAN+rVV10", "program": "dft", "energy_above_hull_meV_per_atom": 39, "band_gap_eV": 1.5, "magnetic_order": "none"}, "notes_on_the_results": {"notes": ["With 2% less and more volume (steps of 0.02 in ln V), and the shape and atoms relaxed, the pressure changes by +0.73 and −0.66 GPa, which is a bulk modulus of 34.6 GPa. Each 1% of volume changes a by 0.36% and c by 0.28%.", "The r²SCAN+rVV10 gap changes by +13 meV when squeezed and by −12 meV when stretched, so dE/d ln V is −0.61 eV and dE/dP is 17.7 meV per GPa.", "The gap stays direct, so the least direct gap has nearly the same slope.", "A slope of under 1 eV in the volume is within the method's error, so even its sign is unsure."]}, "run_times": {"this_property": ["r²SCAN+rVV10 relaxation in a fixed cell, 5 runs (11 atoms, 5×5×5 k-mesh): from 16 s (3 steps) to 29 s (5 steps) on 16 vCPUs (AMD EPYC), summing to 1.9 min.", "r²SCAN+rVV10 single point with band energies, 3 runs (11 atoms, 50 k-points, bands at 14 k-points): 15 to 18 s each on 4 vCPUs (AMD EPYC), summing to 50 s.", "Together these used 34 vCPU-minutes."]}}